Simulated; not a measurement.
{"material": "amorphous SiO₂/largely crystalline HfO₂ with an oxide layer of Yb", "family": "dipole layers between amorphous silica and largely crystalline hafnia", "design": {"dopant": "Yb", "codopant": null, "share": 50}, "added_cations_1e14_per_cm2": {"Yb": 7.26}, "method": "Learned potentials made this structure. NEP89 quenched the two films, and PET-MAD relaxed them, and then, with every mass set to 25 u, melted the middle of the stack at 5000 K, held it at 3200 K for 4.5 ps, cooled it to 1400 K in 9 ps and then to 100 K, and relaxed it. r²SCAN in VASP at 420 eV (PAW, Γ point, dipole correction) then relaxed it for up to 12 steps, towards 0.12 eV/Å. Atoms tagged 0 stayed where the potentials put them, and those tagged 2 moved as one body. A threshold shift is the vacuum step of a blank, which is the same stack with a layer of HfO₂, less this stack's. The learned potential is poor for open 4f shells, so it melted Lu in place of Yb, and only the DFT relaxation tells the two apart. There Yb is trivalent, with its 4f electrons held in the core, so their levels are left out of the gap. Our DFT code has no PAW file of Eu, Gd or Yb with 4f in the core, so VASP calculated these cells. The undoped ones are our DFT code's.", "check_against_measurements": "This method missed its check: for six elements, differences between mean shifts were 0.32 V off, where 0.25 was allowed and predicting no change gives 0.44. That supports a large change's direction, and not its size. The other quantities are unchecked. No measured shift was compared for Yb.", "limits": "There is no silicon channel, gate metal or fixed charge, and the layer was put at the interface by hand. The potentials have no explicit long-range electrostatics. PET-MAD's energies favour large dipoles more than r²SCAN's do, so it probably exaggerates differences between layers. The slab's free faces can set its gap. The melt's height is fixed by an assumed volume for each oxide, which the added thickness mostly repeats.", "note": "This is one small glass. Its step scatters from glass to glass by 0.6 to 1.2 V, depending on the layer, so only the mean of many is a prediction. A state's shares are of its weight inside VASP's PAW spheres, and another division would give other shares.", "zero_of_the_shifts": "The blank only adds HfO₂ to HfO₂, which should shift nothing, yet its vacuum step lies 0.26 ± 0.05 V from that of the stack with no layer, for an unknown cause. So the zero of these shifts is unsure by about that much, and those from the blank were mostly more negative than the measured ones.", "threshold_shift_of_all_cells_V": {"mean": -0.272, "standard_error": 0.088, "cells": 127, "mean_from_the_stack_with_no_layer": -0.004}, "r2SCAN": {"vacuum_step_hafnia_less_silica_eV": -1.89, "slab_gap_eV": 3.697, "highest_filled_state_shares": {"Si": 0.0, "O": 0.86, "Hf": 0.02, "Yb": 0.12}, "lowest_empty_state_shares": {"Si": 0.0, "O": 0.14, "Hf": 0.86, "Yb": 0.0}, "threshold_shift_V": -0.252, "largest_force_left_eV_per_angstrom": 0.107, "dopants": {"Yb": {"effective_coordination_number": 5.45, "oxygen_bond_angstrom": 2.225, "share_of_its_oxygens_on_Si": 0.43, "share_of_its_oxygens_on_Hf": 0.57}}, "Si_O_Si_bridges": 42, "oxygens_on_one_Si": 12, "O_O_bonds": 0}, "structure_from_the_learned_potentials": {"cell_angstrom": [10.5, 10.5, 29.0], "elements": "Si Si O O O Si O Si Si O O Si O O Si O O O O O O Si O O Si Si Si Si O O O Si O O O O Si O Si O O O O O Si O O O Si O O Si O Si O O Si O O O Si O Si O O O O O Si O Si O Hf O Hf O O O O O O O O O Hf Hf Hf Hf O O O O O O O Hf Hf Hf O O O O O Hf Hf O O O O Hf O Hf O O O Hf O Hf Hf O Hf O O Hf O O O O Hf Hf Hf O Hf O O O O O Hf O Hf O O O O Yb O Yb O O O O Yb O Yb O Yb O Yb Yb O O O Yb", "tags": "11010011101110000100101101000010011000100000001101111100010111110011101111111111112121212122211211222122222122221212212212121221212111212111122211111111111111111111", "positions_angstrom": [[6.96, 7.864, 12.461], [5.772, 7.552, 9.57], [6.332, 1.3, 5.228], [1.898, 4.777, 16.137], [5.314, 8.679, 8.435], [4.929, 1.329, 6.082], [4.255, 1.838, 12.002], [7.26, 3.718, 10.381], [8.894, 1.513, 11.834], [9.841, 3.925, 6.955], [3.726, 4.466, 12.204], [2.998, 8.429, 13.045], [10.374, 2.066, 11.41], [1.359, 10.039, 5.474], [8.41, 9.022, 7.422], [3.289, 8.158, 5.655], [5.456, 6.79, 6.451], [8.435, 7.098, 12.394], [3.045, 9.826, 7.668], [9.927, 9.384, 6.993], [4.551, 6.591, 9.998], [8.284, 3.799, 7.417], [2.134, 1.226, 10.55], [7.635, 5.047, 11.213], [10.483, 0.13, 6.12], [2.651, 6.052, 16.82], [7.74, 1.018, 6.002], [6.879, 6.454, 7.146], [4.402, 2.863, 6.162], [0.426, 1.409, 6.99], [10.376, 0.359, 9.446], [3.821, 6.833, 6.434], [3.861, 0.31, 5.391], [10.245, 6.604, 14.434], [8.573, 4.586, 13.653], [8.003, 7.577, 6.817], [0.567, 2.962, 7.381], [3.082, 6.84, 7.912], [0.645, 1.664, 10.041], [7.867, 2.301, 6.989], [8.279, 9.181, 9.014], [9.19, 0.723, 5.249], [6.716, 6.516, 8.765], [3.444, 5.372, 5.807], [4.472, 10.071, 8.441], [1.948, 3.514, 6.807], [6.796, 9.018, 13.53], [4.312, 10.488, 9.992], [2.856, 9.693, 6.037], [1.15, 5.329, 12.522], [5.636, 3.59, 10.533], [3.467, 5.802, 9.091], [6.007, 3.488, 13.206], [7.756, 5.544, 12.719], [8.104, 3.951, 9.008], [0.556, 2.949, 8.999], [3.469, 4.04, 6.757], [2.914, 7.127, 12.062], [7.447, 10.14, 6.784], [4.281, 5.895, 16.673], [4.941, 3.355, 12.03], [8.837, 1.742, 13.423], [2.566, 5.514, 11.778], [0.054, 10.229, 18.989], [3.98, 4.497, 8.262], [5.157, 0.792, 7.615], [2.326, 5.414, 10.159], [8.679, 10.466, 11.354], [3.486, 0.638, 11.223], [7.414, 4.981, 6.721], [9.444, 9.672, 10.123], [10.306, 8.476, 10.702], [7.26, 6.515, 19.671], [4.055, 8.469, 18.212], [7.247, 1.578, 19.53], [5.757, 2.862, 20.135], [9.196, 7.626, 20.02], [2.237, 7.516, 16.258], [6.425, 4.769, 15.931], [10.34, 4.991, 18.992], [7.251, 2.642, 17.825], [0.329, 7.804, 17.895], [2.228, 9.6, 23.764], [6.372, 6.421, 13.218], [2.226, 2.915, 22.238], [10.38, 0.939, 14.828], [5.726, 8.164, 22.244], [3.955, 1.941, 19.544], [3.976, 6.761, 21.758], [2.22, 2.821, 20.187], [9.228, 9.596, 23.768], [7.476, 9.283, 21.951], [2.226, 1.539, 23.71], [7.725, 4.945, 18.6], [4.15, 3.063, 17.843], [3.978, 0.25, 23.335], [3.923, 7.023, 19.592], [5.906, 9.244, 18.255], [2.227, 6.79, 23.713], [0.477, 9.283, 21.948], [0.479, 6.762, 21.757], [5.38, 0.507, 19.114], [0.476, 4.033, 21.945], [5.726, 2.916, 22.238], [7.478, 0.249, 23.336], [2.224, 4.348, 23.764], [7.475, 6.763, 21.757], [2.453, 6.014, 18.496], [3.975, 1.512, 21.754], [7.477, 5.499, 23.337], [0.479, 1.511, 21.752], [9.227, 2.915, 22.238], [7.316, 7.736, 18.149], [5.728, 4.344, 23.767], [5.743, 8.051, 20.122], [3.976, 5.499, 23.339], [7.478, 1.511, 21.753], [7.794, 10.012, 15.098], [0.477, 5.499, 23.336], [9.227, 6.786, 23.711], [9.178, 8.936, 18.342], [3.977, 4.034, 21.95], [2.512, 0.667, 18.922], [9.227, 8.165, 22.242], [7.714, 10.256, 18.84], [3.98, 9.286, 21.947], [9.227, 1.535, 23.706], [8.787, 8.83, 16.403], [2.228, 8.166, 22.241], [0.685, 1.496, 19.572], [0.478, 0.25, 23.334], [8.785, 1.125, 15.911], [9.276, 3.657, 17.971], [0.865, 10.301, 16.125], [5.726, 9.593, 23.772], [9.183, 2.385, 19.863], [9.227, 4.346, 23.765], [2.184, 7.919, 20.175], [5.851, 4.262, 17.729], [7.793, 2.355, 11.033], [0.603, 6.667, 19.512], [5.728, 1.534, 23.705], [7.477, 4.034, 21.948], [5.724, 6.785, 23.713], [1.162, 2.49, 14.767], [0.212, 4.571, 14.568], [9.3, 3.869, 16.05], [0.158, 7.346, 12.45], [1.502, 8.614, 13.591], [9.577, 9.699, 14.104], [3.398, 9.938, 12.387], [6.354, 8.123, 10.987], [7.446, 2.985, 14.818], [5.961, 9.043, 16.164], [0.26, 8.257, 15.501], [3.393, 0.528, 16.265], [5.539, 6.879, 15.308], [5.388, 5.628, 19.247], [4.659, 10.335, 14.817], [2.303, 2.498, 16.584], [0.542, 2.473, 17.839], [4.157, 8.216, 14.165], [6.359, 0.996, 14.902], [2.209, 9.537, 17.584]]}, "structure_after_r2SCAN": {"cell_angstrom": [10.5, 10.5, 29.0], "elements": "Si Si O O O Si O Si Si O O Si O O Si O O O O O O Si O O Si Si Si Si O O O Si O O O O Si O Si O O O O O Si O O O Si O O Si O Si O O Si O O O Si O Si O O O O O Si O Si O Hf O Hf O O O O O O O O O Hf Hf Hf Hf O O O O O O O Hf Hf Hf O O O O O Hf Hf O O O O Hf O Hf O O O Hf O Hf Hf O Hf O O Hf O O O O Hf Hf Hf O Hf O O O O O Hf O Hf O O O O Yb O Yb O O O O Yb O Yb O Yb O Yb Yb O O O Yb", "tags": "11010011101110000100101101000010011000100000001101111100010111110011101111111111112121212122211211222122222122221212212212121221212111212111122211111111111111111111", "positions_angstrom": [[6.846, 7.951, 12.415], [5.745, 7.543, 9.553], [6.332, 1.3, 5.228], [1.721, 5.008, 16.052], [5.314, 8.679, 8.435], [4.929, 1.329, 6.082], [4.221, 1.894, 11.986], [7.15, 3.771, 10.319], [8.736, 1.575, 11.774], [9.841, 3.925, 6.955], [3.594, 4.5, 12.164], [2.836, 8.504, 12.995], [10.237, 2.11, 11.39], [1.359, 10.039, 5.474], [8.41, 9.022, 7.422], [3.289, 8.158, 5.655], [5.456, 6.79, 6.451], [8.293, 7.157, 12.332], [3.045, 9.826, 7.668], [9.927, 9.384, 6.993], [4.538, 6.569, 10.001], [8.284, 3.799, 7.417], [2.064, 1.292, 10.589], [7.491, 5.12, 11.133], [10.483, 0.13, 6.12], [2.417, 6.317, 16.719], [7.74, 1.018, 6.002], [6.879, 6.454, 7.146], [4.402, 2.863, 6.162], [0.426, 1.409, 6.99], [10.327, 0.402, 9.438], [3.821, 6.833, 6.434], [3.861, 0.31, 5.391], [10.076, 6.788, 14.367], [8.438, 4.685, 13.567], [8.003, 7.577, 6.817], [0.567, 2.962, 7.381], [3.082, 6.84, 7.912], [0.578, 1.7, 10.061], [7.867, 2.301, 6.989], [8.279, 9.181, 9.014], [9.19, 0.723, 5.249], [6.716, 6.516, 8.765], [3.444, 5.372, 5.807], [4.472, 10.071, 8.441], [1.948, 3.514, 6.807], [6.638, 9.101, 13.483], [4.259, 10.53, 9.977], [2.856, 9.693, 6.037], [1.03, 5.38, 12.49], [5.515, 3.657, 10.448], [3.446, 5.798, 9.089], [5.932, 3.692, 13.098], [7.559, 5.602, 12.649], [8.104, 3.951, 9.008], [0.556, 2.949, 8.999], [3.469, 4.04, 6.757], [2.794, 7.18, 12.03], [7.447, 10.14, 6.784], [4.067, 6.222, 16.645], [4.846, 3.444, 11.955], [8.594, 1.866, 13.35], [2.448, 5.563, 11.745], [-0.26, 10.615, 18.879], [3.98, 4.497, 8.262], [5.157, 0.792, 7.615], [2.256, 5.455, 10.121], [8.572, 10.518, 11.305], [3.437, 0.702, 11.194], [7.414, 4.981, 6.721], [9.395, 9.726, 10.115], [10.27, 8.54, 10.681], [6.949, 6.905, 19.498], [3.782, 8.825, 18.05], [6.918, 1.943, 19.35], [5.436, 3.251, 19.949], [8.883, 8.042, 19.85], [1.964, 7.764, 16.161], [6.156, 5.048, 15.808], [9.99, 5.438, 18.823], [6.94, 2.999, 17.667], [0.068, 8.228, 17.77], [1.904, 10.008, 23.567], [6.214, 6.533, 13.158], [1.902, 3.324, 22.042], [10.127, 1.185, 14.746], [5.401, 8.573, 22.047], [3.653, 2.307, 19.375], [3.652, 7.17, 21.561], [1.914, 3.177, 20.02], [8.903, 10.004, 23.572], [7.151, 9.692, 21.754], [1.901, 1.948, 23.514], [7.386, 5.329, 18.435], [3.872, 3.396, 17.691], [3.654, 0.659, 23.139], [3.634, 7.396, 19.422], [5.611, 9.626, 18.081], [1.902, 7.198, 23.517], [0.152, 9.692, 21.751], [0.155, 7.171, 21.56], [5.064, 0.864, 19.012], [0.152, 4.442, 21.749], [5.402, 3.325, 22.042], [7.153, 0.658, 23.14], [1.9, 4.757, 23.568], [7.15, 7.172, 21.561], [2.155, 6.353, 18.399], [3.651, 1.921, 21.558], [7.152, 5.908, 23.14], [0.154, 1.92, 21.556], [8.902, 3.324, 22.041], [6.998, 8.117, 17.994], [5.403, 4.753, 23.571], [5.435, 8.447, 19.955], [3.652, 5.908, 23.142], [7.153, 1.92, 21.557], [7.56, 10.262, 14.958], [0.153, 5.908, 23.139], [8.902, 7.195, 23.514], [8.88, 9.327, 18.182], [3.652, 4.442, 21.753], [2.17, 1.191, 18.541], [8.902, 8.574, 22.046], [7.403, 10.653, 18.606], [3.655, 9.694, 21.75], [8.902, 1.944, 23.51], [8.53, 9.074, 16.263], [1.903, 8.574, 22.044], [0.356, 1.895, 19.383], [0.153, 0.659, 23.138], [8.526, 1.366, 15.824], [8.953, 4.044, 17.866], [0.627, 10.571, 16.027], [5.402, 10.002, 23.576], [8.852, 2.787, 19.713], [8.903, 4.755, 23.569], [1.897, 8.347, 19.984], [5.529, 4.632, 17.612], [7.626, 2.384, 10.959], [0.309, 7.074, 19.351], [5.403, 1.942, 23.509], [7.153, 4.442, 21.752], [5.399, 7.193, 23.516], [0.92, 2.708, 14.705], [0.02, 4.756, 14.531], [9.012, 4.159, 15.96], [0.03, 7.366, 12.373], [1.327, 8.717, 13.482], [9.385, 9.936, 14.032], [3.303, 10.011, 12.358], [6.265, 8.208, 10.94], [7.255, 3.18, 14.79], [5.733, 9.371, 16.036], [0.01, 8.499, 15.383], [3.193, 0.754, 16.092], [5.409, 7.133, 15.245], [5.094, 6.007, 19.147], [4.423, 10.549, 14.64], [2.061, 2.652, 16.508], [0.195, 2.878, 17.699], [3.976, 8.328, 14.133], [6.131, 1.216, 14.723], [1.917, 9.826, 17.495]]}, "run_times": ["melt and quench of 2 cells with the learned potential PET-MAD, 64 runs (164 atoms): 2,050 to 5,884 s each on 4 vCPUs (AMD EPYC, Intel Xeon).", "r²SCAN relaxation in VASP, 128 runs (164 atoms): 921 to 14,231 s each on 16 vCPUs (AMD EPYC, Intel Xeon).", "HSE06 single point in VASP, 4 runs (164 atoms): 1,206 to 1,840 s each on 16 vCPUs (AMD EPYC)."]}